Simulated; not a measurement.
{"formula": "Cu3NbS4", "space_group": "P-43m", "property": "point defect", "of": {"defect": "interstitial Cu"}, "method": {"name": "r²SCAN supercell at one k-point, searched from several starting structures in PBEsol, corrected for its size, and set against HSE06's band edges", "program": "VASP 6.6.1, with our DFT code for the band edges and the permittivity, and pydefect 0.10.1 for the correction", "known_error": "This sort of defect wasn't checked systematically, but donors' levels deeper than 0.1 eV were 0.4 eV from measured ones on average, and anion vacancies' 0.6 eV; formation energies were 0.5 eV off for Schottky and Frenkel pairs, nearly all in halides, and a like calculation of neutral oxygen vacancies was 0.8 eV off."}, "notes": ["Charges from +3 to −1 were calculated, in a supercell of 48 atoms whose images lie 9.5 Å apart. There, at one mean-value k-point, away from Γ, VASP relaxed nine defect structures with PBEsol, and then, with r²SCAN, the best at each charge that the defect held. A relaxation stops, often at its first step in the second functional, once it is predicted to gain under 4 meV more in the first or 8 meV in the second, and that gain is counted. One that runs out of steps may have up to 50 meV left. The size correction (after Kumagai and Oba) uses a static permittivity of 6.4.", "Where Cu has a partly filled d or f shell, its levels are less sure, since r²SCAN misplaces such a shell.", "Each charge's spin was chosen in PBEsol, at a k-point that splits degenerate levels, so a higher one may be the true one. Only its likeliest places were calculated, so a lower one may have been missed. Only the nearest neighbours are listed, so longer bonds may be left out. HSE06 often makes so wide a gap too narrow, by a few tenths of an eV or, in the widest, by over 2 eV, so levels may lie further from one edge or both than is given, and one just inside the true gap may be missed. The edges' error also passes into the formation energies of charged states, and of those with a shallow or localised carrier.", "The remaining notes are on the crystal's structure and ground state.", "r²SCAN puts Cu's and Ag's filled d levels too high, so such a compound's gap is typically 0.6 to 1.1 eV too narrow, and can close."], "caution": "Some of these results are doubtful; see the notes after them.", "values": {"host_band_gap_eV": 2.63, "stable_charges": [1, 0], "transition_levels": [{"charges": "+1/0", "above_valence_band_eV": 2.0, "below_conduction_band_eV": 0.63}], "formation_energy_with_fermi_level_at_valence_band_top_eV": {"+1": -0.51, "0": 1.49}, "formation_energy_with_fermi_level_in_mid_gap_eV": 0.8, "growth_for_these_energies": {"favours_the_defect": "most", "chemical_potentials_from_elements_at_0_K_eV": {"Cu": 0.0}, "in_equilibrium_with": ["elemental Cu"]}, "opposite_growth": {"chemical_potentials_from_elements_at_0_K_eV": {"Cu": -0.62}, "in_equilibrium_with": ["elemental S", "solid CuNbS₃ (structure by analogy)"], "adds_to_formation_energy_eV": 0.62}, "unpaired_electrons": {"+1": 0, "0": 1}, "capture_of_a_carrier": {"charge_before": 0, "captures": "hole", "zero_phonon_line_eV": 2.0, "relaxation_energy_eV": 0.05, "mean_phonon_energy_meV": null, "huang_rhys_factor": null, "classical_barrier_to_nonradiative_capture_eV": null, "emission_peak_if_radiative_eV": 1.95, "emission_width_at_300_K_eV": 0.12}}, "structure": {"cell": {"a": 5.485}, "sites": [["Cu", "3c", 0, 0.5, 0.5], ["Nb", "1b", 0.5, 0.5, 0.5], ["S", "4e", 0.2568, 0.2568, 0.2568]], "relaxed_in": "r²SCAN", "starting_structure": "a measured one from the Crystallography Open Database"}, "ground_state": {"method": "r²SCAN", "program": "our DFT code", "energy_above_hull_meV_per_atom": 0, "magnetic_order": "none"}, "notes_on_the_results": {"notes": ["Aligned by the mean electrostatic potential, HSE06's valence-band top lies 0.63 eV below r²SCAN's, and its conduction-band bottom 0.17 eV above r²SCAN's, whose gap is 1.83 eV with the supercell's settings. Unless it is said below, a deep level stays put while those edges move, so its depth changes by that edge's shift.", "No negative state was found to be stable in the gap (though the crossing (0/−1) lies only 0.18 eV inside the conduction band).", "At a charge of +1, it has 3 S at 2.35 Å and 3 Cu at 2.72 Å. At a charge of 0, with one unpaired electron and 50% of the atoms' spin on three Nb, it has 3 S at 2.36 Å and 3 Cu at 2.71 Å.", "At a charge of 0 the defect can capture a hole from the valence-band top, which frees 2.00 eV. The atoms then move, by 1.1 amu^½ Å in mass-weighted distance, and give 0.05 eV to phonons, so the emission peaks at 1.95 eV. They relax too little within the cell for the phonons' energy to be told from noise, but by a classical estimate the band is 0.12 eV wide at half its height at 300 K. As it came, that energy is 35 meV, for a Huang–Rhys factor of 1.5, which is only for information. The two states' parabolas cross 18.1 eV up, which is the classical barrier to capture without light. Any error in HSE06's gap passes into these energies. With so little relaxation the barrier can't be told from noise either. In our tests in GaN, this method's emission peaks were 0.15 to 0.9 eV too low.", "These numbers aren't settled, and are only for information. With the Fermi level at the valence-band top, the formation energy came out at 4.30 eV at a charge of −1.", "With the Fermi level less than 0.51 eV above the valence-band top its energy is below zero, so it would form until it had pushed the Fermi level back."]}, "run_times": {"this_property": ["Our DFT code, r²SCAN single point (8 atoms, 54 k-points): 7 s on 4 vCPUs (AMD EPYC).", "Our DFT code, HSE06 single point with band energies (8 atoms, 54 k-points, bands at 5 k-points): 41 s on 16 vCPUs (AMD EPYC).", "Our DFT code, r²SCAN single point with band energies (8 atoms, 108 k-points, bands at 4 k-points): 8 s on 4 vCPUs (AMD EPYC).", "Our DFT code, r²SCAN DFPT Γ-point phonons, permittivity and Born charges with their ground state (8 atoms, 5×5×5 k-mesh, further k-points of its own for the field's response): 19 s on 16 vCPUs (AMD EPYC).", "pydefect, finite-size charge corrections, 12 runs: 2 to 3 s each on 4 vCPUs, summing to 33 s.", "Its runs, timed or not, include those on the perfect crystal, and any on an element, but not those behind its hull of competing phases."]}}